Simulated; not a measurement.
{"title": "Ligand swap with a co-reactant, on α-cristobalite SiO₂(101) with 4.9 single silanols per nm²: first GaCl₃ monomer binds at O–H and loses Cl as HCl; and in this step Se(SiMe₃)₂ binds to the grafted group, whose Cl leaves with one SiMe₃", "sort": "ligand swap with a co-reactant", "process": "Steps of this sort occur in a co-reactant's half-cycle of atomic layer deposition. These molecules and this surface are one of many combinations that were calculated for comparison, and need not be a working process.", "equation": "O–GaCl₂* + Se(SiMe₃)₂ → O–GaCl(Se(SiMe₃))* + SiMe₃Cl", "notation": "A star marks what is bound to the surface. The atoms before a grafted atom count the surface's hydrogens that its ligands have taken, and it may be bonded to more. SiMe₃ is trimethylsilyl.", "surface": "α-cristobalite SiO₂(101) with 4.9 single silanols per nm², carrying the product of O–H* + GaCl₃ → O–GaCl₂* + HCl. Its Ga atom is bonded to one O and one OH of the face's own", "molecules": ["GaCl₃, gallium trichloride", "Se(SiMe₃)₂, bis(trimethylsilyl)selenium"], "series": [{"series": "on α-cristobalite SiO₂(101) with 4.9 single silanols per nm²: first MCl₃ binds at O–H and loses Cl as HCl; and in this step Se(SiMe₃)₂ binds to the grafted group, whose Cl leaves with one SiMe₃", "what_changes": "the central atom M", "here": "Ga"}, {"series": "on α-cristobalite SiO₂(101) with 4.9 single silanols per nm²: first GaCl₃ monomer binds at O–H and loses Cl as HCl; and in this step a molecule binds to the grafted group, whose Cl leaves with one SiMe₃", "what_changes": "the molecule", "here": "Se(SiMe₃)₂"}], "method": {"slab": "The slab was cut from the bulk crystal, with two sheets of tetrahedra. Its lowest layers are held at the bulk's places, and their cut bonds are capped with H. Its top was annealed with the learned potential PET-MAD-S 1.6, and r²SCAN+rVV10 then chose among several forms. The cell has r²SCAN+rVV10's own lattice constants. For this record DFT relaxed all but the 40 held atoms of the slab's 114 (GaSi₃₂H₁₅O₆₄Cl₂), in a periodic cell of 12.86 by 12.86 Å at 99° (1.63 nm²) that is 27.5 Å high. Any DFT that went into making the slab beforehand, as for its lattice constants, was done in our DFT code, another plane-wave PAW code.", "dft": "Plane-wave PAW DFT in VASP 6.6.1, with a cutoff of 500 eV, the Γ point alone, Gaussian smearing of 0.01 eV and a dipole correction. Each gas is one molecule in a box, at the same cutoff. The PAW datasets are VASP's C_GW_new, Cl_h, Ga_d, H_GW, O_GW_new, Se_GW and Si, whose projectors are applied in real space on slabs. Structures were converged on r²SCAN+rVV10's own forces, to 0.03 eV/Å unless a doubt says otherwise, by our optimiser, in which a learned potential only chooses the next point. Each energy is then a single point from a fresh start, with its total moment held at a whole number. Where a closed shell on a slab had orbitals that polarise easily, or a narrow gap, a start with opposed moments was tried too, and a triplet if that won, if the gap was narrow or, in r²SCAN+rVV10, if one atom had filled and empty levels close together. A molecule with a small gap was tried at other total moments. Other methods began from r²SCAN+rVV10's moments, and on a slab kept an open shell's total. The lowest state is given, and that search can miss a lower one. The values in HSE06-D3(BJ), rev-vdW-DF2 and RPBE are such single points on r²SCAN+rVV10's structures, and not those methods' own minima or saddles. RPBE has no dispersion term, so can put a state that dispersion binds, as it does a large adsorbed molecule, far too high. Short launches in RPBE start each run, seed its spins, and print the charges of r²SCAN+rVV10's orbitals, which they then hold still. Their energies and forces, of which VASP can warn, aren't used.", "search": "Paths were searched with the potential PET-MAD (PET-MAD-S 1.6, learned from r²SCAN without spin), with D3(BJ) added. From 2 choices of reacting atoms it relaxed 224 poses with the bonds half made, tried to climb from 34 of them to saddles, and drove the bonds from 20 other starts, and found 36 paths, repeats included. A second learned potential made 192 further searches for saddles and relaxed 200 poses of the adsorbed gas. The path that is given began as the second potential's proposal. 10 of the lowest paths were then tried in DFT. The record gives one that runs downhill from the gas if there is one, and otherwise the lowest, preferring those without side reactions. Each saddle has a negative curvature in DFT, and was followed down on both sides. A lower path, or another reaction altogether, may exist. Any barrier between the gas and the path's start wasn't searched for in DFT.", "clusters": "A value “on a cluster” is the slab's in HSE06-D3(BJ), plus the named method's less HSE06-D3(BJ)'s on C6H23Cl2GaO2SeSi3, which is cut from each structure around the reacting atoms, with H on its 4 cut bonds. A gas is its own cluster. Those runs are PySCF's, all-electron and scalar-relativistic (X2C), with density fitting and no counterpoise correction. The functionals are in x2c-TZVPPall with added diffuse functions, and the VV10 and rVV10 terms are evaluated on densities that were converged without them. Whatever the cluster leaves out, such as most of a molecule's binding by dispersion, stays the hybrid's. As a test of the cut, the change from r²SCAN+rVV10 to HSE06-D3(BJ) in the barrier differs by 0.02 eV between cluster and slab, or 2% of that value. In six other cases, ωB97M-V's values on a cluster lay a mean 0.07 eV (6%) from its values on the whole slab in our DFT code, mostly binding more, and 0.19 eV (25%) for one adsorption.", "zero_point_terms": "They are harmonic, from the vibrations of 11 atoms at and around the reacting bonds, with all the others held. Each is for r²SCAN+rVV10's own states, and needn't suit a method whose value is between others. None is given for a value whose free molecule isn't wholly among those atoms. DFT's are from central differences of 0.03 Å, which soften the turning of an X–H, so that a free H₂'s or HF's reads up to about 200i cm⁻¹. "}, "known_errors": ["This sort of step hasn't been checked against measurements. Where 17 of our saddles' energies from the gas were set against experiments, mostly for small molecules on silicon and metals, r²SCAN+rVV10 was off by 0.38 eV on average (70% of their mean size), and too low in 16. On the same structures the error was 0.30 eV (55%) in rev-vdW-DF2, 0.28 eV (51%) in RPBE. These checks, and any counts of repeated searches, are from calculations in our DFT code, another code. On our DFT code's structures for 81 cases, VASP's barriers and energies differed from that code's by a mean 0.016 eV in r²SCAN+rVV10 (1.4% of their mean size), by 0.009 eV or less in HSE06-D3(BJ) and RPBE (under 1%), and by 0.031 eV in rev-vdW-DF2 (3%). In the 38 quickest of 64 cases that were repeated whole, r²SCAN+rVV10's values differed by a median 0.013 eV (1%). But three of those searches ended with another path or site, and had values up to fourfold, or 1.5 eV, apart.", "In 97 random steps of this kind, searched with one potential, a second search with twice the tries found a path more than 0.1 eV lower, or one with no barrier, in 16, where barriers averaged 0.9 eV. Three slower ones hadn't ended, and neither search can find a mechanism that wasn't among its routes.", "In our DFT code, a finer k-mesh moved barriers and reaction energies by under 0.01 eV on average (under 1%), and by 0.17 eV at most.", "Energies are electronic ones, extrapolated to no smearing, with no zero-point, thermal or entropy terms and no spin–orbit coupling. They hold for this slab and coverage, and the slab's size wasn't varied for this case."], "reacting_bonds": {"site_and_mechanism": "through a ring of four atoms", "bonds_to_form": ["Ga112–Se115", "Si117–Cl113"], "bonds_to_break": ["Se115–Si117"], "bonds_free_to_break_or_stay": ["Ga112–Cl113"]}, "outcome": "One saddle was found on the path.", "values": [{"quantity": "barrier", "definition": "The energy of the saddle less that of the adsorbed complex. The path itself starts 0.11 eV above the latter, and no barrier between those two was calculated.", "eV": {"r²SCAN+rVV10": 1.06, "HSE06-D3(BJ)": 1.13, "rev-vdW-DF2": 0.99, "RPBE": 1.25, "ωB97M-V on a cluster": 1.08}, "agreement": "The slab's 3 methods with dispersion span 0.14 eV, or 13% of r²SCAN+rVV10's value.", "zero_point_term_to_add_eV": {"r²SCAN+rVV10": -0.01}}, {"quantity": "saddle's energy from the gas", "definition": "The energy of the saddle less that of the reactants apart. It's negative where the saddle lies below the gas's level.", "eV": {"r²SCAN+rVV10": -0.02, "HSE06-D3(BJ)": -0.14, "rev-vdW-DF2": -0.1, "RPBE": 1.26, "ωB97M-V on a cluster": -0.06}, "agreement": "The slab's 3 methods with dispersion agree on the sign, and span 0.12 eV."}, {"quantity": "reverse barrier", "definition": "The energy of the saddle less that of the path's end.", "eV": {"r²SCAN+rVV10": 0.83, "HSE06-D3(BJ)": 0.86, "rev-vdW-DF2": 0.77, "RPBE": 0.89, "ωB97M-V on a cluster": 0.88}, "agreement": "The slab's 3 methods with dispersion span 0.09 eV, or 11% of r²SCAN+rVV10's value.", "zero_point_term_to_add_eV": {"r²SCAN+rVV10": -0.01}}, {"quantity": "adsorption energy", "definition": "The energy of the adsorbed complex less that of the reactants apart. It's negative where the gas binds. The value includes a change of the surface's own, in which O105–Ga112 parted. Only places near the reacting sites were searched.", "eV": {"r²SCAN+rVV10": -1.08, "HSE06-D3(BJ)": -1.28, "rev-vdW-DF2": -1.08, "RPBE": 0.01, "ωB97M-V on a cluster": -1.14}, "agreement": "The slab's 3 methods with dispersion agree on the sign, and span 0.20 eV, or 19% of r²SCAN+rVV10's value."}, {"quantity": "reaction energy", "definition": "The energy of the products apart less that of the reactants apart. It's negative where the step releases energy. The surface after was relaxed from this path's end, and may not be in its lowest form.", "eV": {"r²SCAN+rVV10": -0.06, "HSE06-D3(BJ)": -0.16, "rev-vdW-DF2": -0.16, "RPBE": 0.07, "ωB97M-V on a cluster": -0.14}, "agreement": "The slab's 3 methods with dispersion agree on the sign, and span 0.10 eV. RPBE, without dispersion, has the opposite sign to r²SCAN+rVV10."}, {"quantity": "reaction energy to the lowest product found", "definition": "The same equation's energy, to the lowest product of a separate search over sites and conformers, which a learned potential proposed and DFT relaxed. No path to that product was calculated. This case's series take this value. Its route or site, before it relaxed: through a ring of four atoms. In it Ga112 is bonded to O98, O105, Cl114 and Se115; Se115 is bonded to Ga112 and Si130.", "eV": {"r²SCAN+rVV10": -0.62, "HSE06-D3(BJ)": -0.66, "rev-vdW-DF2": -0.62, "RPBE": -0.26}, "agreement": "The slab's 3 methods with dispersion agree on the sign, and span 0.04 eV, or 6% of r²SCAN+rVV10's value. RPBE, without dispersion, has the same sign as r²SCAN+rVV10."}, {"quantity": "reaction energy before anything leaves", "definition": "The energy of the path's end less that of the reactants apart.", "eV": {"r²SCAN+rVV10": -0.85, "HSE06-D3(BJ)": -1.0, "rev-vdW-DF2": -0.87, "RPBE": 0.37, "ωB97M-V on a cluster": -0.94}, "agreement": "The slab's 3 methods with dispersion agree on the sign, and span 0.15 eV, or 18% of r²SCAN+rVV10's value. RPBE, without dispersion, has the opposite sign to r²SCAN+rVV10."}, {"quantity": "desorption energy of what leaves", "definition": "The energy of the products apart less that of the path's end. It includes the surface's relaxation afterwards, and no barrier to it was searched for.", "eV": {"r²SCAN+rVV10": 0.79, "HSE06-D3(BJ)": 0.84, "rev-vdW-DF2": 0.71, "RPBE": -0.29, "ωB97M-V on a cluster": 0.8}, "agreement": "The slab's 3 methods with dispersion agree on the sign, and span 0.13 eV, or 16% of r²SCAN+rVV10's value. RPBE, without dispersion, has the opposite sign to r²SCAN+rVV10."}], "rate_constants": {"about": "log₁₀ of rates in s⁻¹ over one saddle at one site, by harmonic transition-state theory. Each takes its method's energies, and r²SCAN+rVV10's quantum vibrations of the atoms that the zero-point terms cover, with those under 50 cm⁻¹ raised to that. The spread is that of the methods with dispersion. It isn't the whole error, since tunnelling, other paths, anharmonic motion and the other atoms' entropy are left out. None is given where a barrier is too low for the theory, or from a molecule that the method binds by under 3kT. They haven't been checked against measurements, and aren't rates of growth or etching.", "tables": [{"of": "From the adsorbed complex over the saddle. The molecule can desorb instead, so this doesn't rank gases by how readily they react.", "rates": [{"celsius": 100, "log10_per_second": {"r²SCAN+rVV10": -1.8, "HSE06-D3(BJ)": -2.8, "rev-vdW-DF2": -0.9, "RPBE": null, "ωB97M-V on a cluster": -2.1}, "spread_in_decades": 1.9}, {"celsius": 200, "log10_per_second": {"r²SCAN+rVV10": 1.2, "HSE06-D3(BJ)": 0.4, "rev-vdW-DF2": 2.0, "RPBE": null, "ωB97M-V on a cluster": 1.0}, "spread_in_decades": 1.6}, {"celsius": 300, "log10_per_second": {"r²SCAN+rVV10": 3.2, "HSE06-D3(BJ)": 2.5, "rev-vdW-DF2": 3.8, "RPBE": null, "ωB97M-V on a cluster": 3.0}, "spread_in_decades": 1.3}, {"celsius": 400, "log10_per_second": {"r²SCAN+rVV10": 4.6, "HSE06-D3(BJ)": 4.0, "rev-vdW-DF2": 5.1, "RPBE": null, "ωB97M-V on a cluster": 4.4}, "spread_in_decades": 1.1}]}, {"of": "Backwards from the path's end over the saddle. The molecule can desorb instead, so this doesn't rank gases by how readily they react.", "rates": [{"celsius": 100, "log10_per_second": {"r²SCAN+rVV10": 0.9, "HSE06-D3(BJ)": 0.6, "rev-vdW-DF2": 1.7, "RPBE": null, "ωB97M-V on a cluster": 0.3}, "spread_in_decades": 1.4}, {"celsius": 200, "log10_per_second": {"r²SCAN+rVV10": 3.3, "HSE06-D3(BJ)": 3.0, "rev-vdW-DF2": 3.9, "RPBE": null, "ωB97M-V on a cluster": 2.8}, "spread_in_decades": 1.1}, {"celsius": 300, "log10_per_second": {"r²SCAN+rVV10": 4.8, "HSE06-D3(BJ)": 4.6, "rev-vdW-DF2": 5.3, "RPBE": null, "ωB97M-V on a cluster": 4.4}, "spread_in_decades": 0.9}, {"celsius": 400, "log10_per_second": {"r²SCAN+rVV10": 5.9, "HSE06-D3(BJ)": 5.7, "rev-vdW-DF2": 6.4, "RPBE": null, "ωB97M-V on a cluster": 5.5}, "spread_in_decades": 0.9}]}]}, "notes": ["HSE06-D3(BJ)'s exact exchange is on VASP's coarser grid (PRECFOCK = Fast). "], "states": {"about": "All of these are r²SCAN+rVV10's, unless a key names another method. An atom's number is its place in the cell, and a bonded neighbour is any atom within about 1.3 times the sum of the covalent radii, which at a saddle can be a mere contact. Energies count from the surface before the step, with any arriving gas far away. An imaginary wavenumber is from DFT's curvature along a direction that the optimiser's model gave, so its size is roughly a lower limit. A slab's gap and edges are those of the whole thin slab at its k-points, surface states and underside included, so they aren't the material's own. Where a molecule has no bound empty level, its LUMO is a state of its box. The dipole is the whole cell's, and is positive where its positive end is on top. Bader's charges are from VASP's smooth valence density, in basins that critic2 found, and in tests lay up to 0.23 e from those of our DFT code (about 6% of Si's, and 10% of H's). ", "in_order": [{"state": "the surface before the step", "is": "a minimum", "lengths_Å": {"Ga112–Cl113": 2.15}, "bonded_neighbours_Å": {"Ga112": "O98 1.79, O105 2.03, Cl114 2.15, Cl113 2.15", "Cl113": "Ga112 2.15"}, "bader_charges_e": {"Ga112": 1.78, "Cl113": -0.58}, "gap_eV": {"r²SCAN+rVV10": 6.19, "HSE06-D3(BJ)": 7.23}, "band_edges_from_the_vacuum_eV": {"r²SCAN+rVV10": {"highest_filled": -8.41, "lowest_empty": -2.22}, "HSE06-D3(BJ)": {"highest_filled": -9.18, "lowest_empty": -1.95}}, "dipole_e_Å": -0.35}, {"state": "the arriving gas", "is": "a molecule of Si₂C₆H₁₈Se", "lengths_Å": {"Se115–Si117": 2.29}, "bonded_neighbours_Å": {"Se115": "Si130 2.29, Si117 2.29", "Si117": "C119 1.87, C118 1.87, C116 1.87, Se115 2.29"}, "bader_charges_e": {"Se115": -1.24, "Si117": 2.66}, "homo_lumo_gap_eV": {"r²SCAN+rVV10": 5.25, "HSE06-D3(BJ)": 5.39}}, {"state": "the adsorbed complex", "is": "a minimum off the path, the lowest that was found with the gas whole, which may lie at another site", "energy_eV": -1.08, "lengths_Å": {"Se115–Si117": 2.36, "Se115–Ga112": 2.44, "Si130–Ga112": 3.73}, "bonded_neighbours_Å": {"Ga112": "O98 1.79, Cl114 2.16, Cl113 2.22, Se115 2.44", "Se115": "Si117 2.36, Si130 2.38, Ga112 2.44", "Si117": "C119 1.86, C118 1.86, C116 1.86, Se115 2.36", "Si130": "C132 1.85, C129 1.86, C131 1.86, Se115 2.38"}, "bader_charges_e": {"Ga112": 1.61, "Se115": -1.03, "Si117": 2.65, "Si130": 2.65, "sum over the atoms from the gas": 0.37}, "gap_eV": {"r²SCAN+rVV10": 5.59, "HSE06-D3(BJ)": 6.35}, "dipole_e_Å": 0.86, "other_bonds_since_the_reactants": "O105–Ga112 parted"}, {"state": "the path's start", "is": "a minimum", "energy_eV": -0.97, "lengths_Å": {"Ga112–Se115": 2.47, "Si117–Cl113": 3.53, "Se115–Si117": 2.38, "Ga112–Cl113": 2.18}, "other_bonds_since_the_reactants": "O105–Ga112 parted"}, {"state": "the saddle", "is": "a saddle", "energy_eV": -0.02, "lengths_Å": {"Ga112–Se115": 2.34, "Si117–Cl113": 2.5, "Se115–Si117": 3.06, "Ga112–Cl113": 2.29}, "angles_deg": {"Si117–Se115–Ga112": 88, "Cl113–Ga112–Se115": 93, "Se115–Si117–Cl113": 73, "Ga112–Cl113–Si117": 105}, "bonded_neighbours_Å": {"Ga112": "O98 1.79, Cl114 2.21, Cl113 2.29, Se115 2.34", "Cl113": "Ga112 2.29, Si117 2.50", "Se115": "Ga112 2.34, Si130 2.34", "Si117": "C119 1.85, C116 1.86, C118 1.87, Cl113 2.50"}, "bader_charges_e": {"Ga112": 1.56, "Cl113": -0.63, "Se115": -0.93, "Si117": 2.58}, "gap_eV": {"r²SCAN+rVV10": 3.75, "HSE06-D3(BJ)": 4.42}, "dipole_e_Å": 0.65, "other_bonds_since_the_reactants": "O105–Ga112 parted"}, {"state": "the path's end", "is": "a minimum", "energy_eV": -0.85, "lengths_Å": {"Ga112–Se115": 2.28, "Si117–Cl113": 2.16, "Se115–Si117": 4.73, "Ga112–Cl113": 2.53}, "bonded_neighbours_Å": {"Ga112": "O98 1.79, Cl114 2.21, Cl113 2.53, Se115 2.28", "Cl113": "Si117 2.16, Ga112 2.53", "Se115": "Ga112 2.28, Si130 2.33", "Si117": "C116 1.85, C118 1.85, C119 1.85, Cl113 2.16"}, "bader_charges_e": {"Ga112": 1.5, "Cl113": -0.73, "Se115": -0.9, "Si117": 2.76}, "gap_eV": {"r²SCAN+rVV10": 4.11, "HSE06-D3(BJ)": 4.85}, "dipole_e_Å": 0.44, "other_bonds_since_the_reactants": "O105–Ga112 parted"}, {"state": "the surface after the step", "is": "a minimum", "lengths_Å": {"Ga112–Se115": 2.25}, "bonded_neighbours_Å": {"Ga112": "O98 1.76, Cl114 2.18, Se115 2.25", "Se115": "Ga112 2.25, Si130 2.35"}, "bader_charges_e": {"Ga112": 1.44, "Se115": -0.83}, "gap_eV": {"r²SCAN+rVV10": 4.13, "HSE06-D3(BJ)": 4.89}, "band_edges_from_the_vacuum_eV": {"r²SCAN+rVV10": {"highest_filled": -6.58, "lowest_empty": -2.45}, "HSE06-D3(BJ)": {"highest_filled": -7.03, "lowest_empty": -2.14}}, "dipole_e_Å": 0.21, "other_bonds_since_the_reactants": "O105–Ga112 parted"}, {"state": "the leaving gas", "is": "a molecule of SiC₃H₉Cl", "lengths_Å": {"Si117–Cl113": 2.08}, "bonded_neighbours_Å": {"Cl113": "Si117 2.08", "Si117": "C116 1.86, C118 1.86, C119 1.86, Cl113 2.08"}, "bader_charges_e": {"Cl113": -0.79, "Si117": 2.81}, "homo_lumo_gap_eV": {"r²SCAN+rVV10": 7.06, "HSE06-D3(BJ)": 7.35}}]}, "structures": {"about": "Positions in Å of the reacting groups and the atoms that hold them, with the vacuum along +z. The slab is periodic in its plane, so two bonded atoms may be printed a cell apart. The minima and saddles are r²SCAN+rVV10's."}, "run_times": ["search for the lowest product with the learned potential PET-MAD and D3(BJ), 2 runs (116 to 141 atoms): 344 to 493 s each on 16 vCPUs (AMD EPYC, Intel Xeon).", "first guesses at the step's saddles with the learned potential PET-MAD and D3(BJ), 2 runs (116 to 141 atoms): 373 to 384 s each on 16 vCPUs (AMD EPYC).", "relaxations with a learned potential, and not DFT, 3 runs (114 to 141 atoms): 28 to 45 s each on one shared H100.", "checks of the proposed structures with the learned potential PET-MAD and D3(BJ), 3 runs (116 to 141 atoms): 46 to 843 s each on 8 vCPUs (AMD EPYC, Intel Xeon).", "search for the step's paths with the learned potential PET-MAD and D3(BJ) (141 atoms): 4,751 s on 16 vCPUs (AMD EPYC).", "searches for saddles and their ends with a learned potential, and not DFT, 3 runs (141 atoms): 28 to 288 s each on one shared H100.", "single points of a molecule or a capped cluster in HSE06-D3(BJ), ωB97M-V, r²SCAN+rVV10, in a triple-zeta basis, in PySCF, 3 runs (11 to 27 atoms): 61 to 262 s each on 8 vCPUs (AMD EPYC, Intel Xeon).", "single points of a molecule or a capped cluster in HSE06-D3(BJ), ωB97M-V, r²SCAN+rVV10, in a triple-zeta basis, in PySCF, 4 runs (24 to 38 atoms): 231 to 715 s each on 16 vCPUs (AMD EPYC, Intel Xeon)."]}